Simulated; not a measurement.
{"formula": "C13H15O4P", "space_group": "P2_1", "property": "Bader charges", "method": {"name": "r²SCAN+rVV10, with Bader's analysis of the density", "program": "our DFT code", "known_error": "In our tests on over 100 crystals, our DFT code's and VASP's mean charges of an element differed by 0.01 e in the median, and by about 0.3 e at most, in perchlorates, where our DFT code's match a calculation with all the electrons."}, "notes": ["Sites are numbered by element in the order of the structure's list, and are given only where an element's atoms differ by 0.05 e or more.", "A Bader charge is not an oxidation state: in a salt it's usually smaller, and in an alloy it also counts how the atoms share the space.", "Our own script averages the atoms' charges, and gives any maximum of the density on a bond between two like atoms of a non-metal or metalloid to those atoms.", "The remaining notes are on the crystal's structure and ground state.", "In a crystal of molecules, the gap in r²SCAN+rVV10 was typically 35 to 45% narrower than by G₀W₀ in our tests."], "structure": {"cell": {"a": 7.974, "b": 6.075, "c": 12.285, "beta": 95.54}, "sites": [["C", "2a", 0.0295, 0, 0.1841], ["C", "2a", 0.0698, 0.2081, 0.3642], ["C", "2a", 0.0998, 0.0184, 0.3022], ["C", "2a", 0.132, 0.2255, 0.4721], ["C", "2a", 0.1534, 0.5799, 0.8383], ["C", "2a", 0.1942, 0.8493, 0.3519], ["C", "2a", 0.2306, 0.0557, 0.524], ["C", "2a", 0.2618, 0.8637, 0.4622], ["C", "2a", 0.2992, 0.0729, 0.6344], ["C", "2a", 0.3614, 0.6937, 0.514], ["C", "2a", 0.3968, 0.9046, 0.6806], ["C", "2a", 0.4275, 0.7131, 0.6205], ["C", "2a", 0.4585, 0.1024, 0.849], ["H", "2a", -0.0051, 0.3416, 0.3266], ["H", "2a", 0.036, 0.8277, 0.1589], ["H", "2a", 0.0454, 0.4766, 0.0771], ["H", "2a", 0.1059, 0.3714, 0.5185], ["H", "2a", 0.1633, 0.758, 0.8302], ["H", "2a", 0.2049, 0.5352, 0.9208], ["H", "2a", 0.2314, 0.5054, 0.7801], ["H", "2a", 0.2172, 0.7008, 0.306], ["H", "2a", 0.2742, 0.2204, 0.6796], ["H", "2a", 0.3277, 0.1303, 0.8644], ["H", "2a", 0.4138, 0.2041, 0.1613], ["H", "2a", 0.3862, 0.547, 0.468], ["H", "2a", 0.4657, 0.5726, 0.074], ["H", "2a", 0.5071, 0.5849, 0.6592], ["H", "2a", 0.5097, 0.2427, 0.8078], ["P", "2a", 0.1558, 0.1466, 0.0928], ["O", "2a", 0.1018, 0.0892, 0.9763], ["O", "2a", 0.1472, 0.398, 0.1186], ["O", "2a", 0.3458, 0.0847, 0.1235], ["O", "2a", 0.472, 0.9067, 0.7853]], "relaxed_in": "r²SCAN+rVV10", "starting_structure": "a measured one from the Crystallography Open Database"}, "values": {"mean_charges_e": {"C": 0.0, "H": 0.14, "P": 3.61, "O": -1.41}, "charges_of_unlike_sites_e": {"C1": -0.62, "C2": -0.05, "C3": -0.03, "C4": -0.04, "C5": -0.02, "C6": -0.05, "C7": 0.0, "C8": -0.01, "C9": -0.02, "C10": -0.03, "C11": 0.46, "C12": -0.03, "C13": 0.42, "H1": 0.06, "H2": 0.07, "H3": 0.68, "H4": 0.06, "H5": 0.03, "H6": 0.03, "H7": 0.01, "H8": 0.06, "H9": 0.05, "H10": 0.08, "H11": 0.67, "H12": 0.07, "H13": 0.06, "H14": 0.07, "H15": 0.06, "O1": -1.53, "O2": -1.49, "O3": -1.46, "O4": -1.18}, "mean_basin_volumes_Å3": {"C": 10.2, "H": 5.8, "P": 3.6, "O": 16.8}}, "ground_state": {"method": "r²SCAN+rVV10", "program": "our DFT code", "energy_above_hull_meV_per_atom": 132, "magnetic_order": "none"}, "notes_on_the_results": {"notes": ["The basins leave out 2% of the cell, where the density is under 0.001 electrons per bohr³.", "The remaining notes are on the crystal's structure and ground state.", "Its volume ends 5% smaller than in the measured structure from which it began. The calculation leaves out thermal and zero-point expansion."]}, "run_times": {"this_property": ["Our DFT code, r²SCAN+rVV10 single point with Bader charges (66 atoms, 72 k-points): 60 s on 16 vCPUs (Intel Xeon)."]}}